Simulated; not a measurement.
{"formula": "MnGa4", "space_group": "Im-3m", "property": "sound speeds, the Debye temperature, and rough estimates of the thermal conductivity", "method": {"name": "Christoffel's equation for sound, starting from the crystal as relaxed in BLYP", "program": "dft", "run_in": "BLYP", "by_quantity": ["Debye temperature, longitudinal speed of sound, transverse speed of sound: BLYP, from the elastic constants"], "in_general": "The elastic constants, from strained cells in the ground state's own method, give the speeds and the Debye temperature. Cahill's model gives the conductivity of a glass, and Slack's formula a rough one for the crystal, with no scattering calculated and the anharmonicity guessed from Poisson's ratio. In our test on 51 measured crystals, with r²SCAN's elastic constants, Slack's was typically off by a factor of 2.6, either way. The ground state's own program gives the stresses. Our own scripts fit the elastic constants to them, and apply the published formulas."}, "values": {"longitudinal_sound_speed_of_a_polycrystal_in_km/s": 4.84, "shear_sound_speed_of_a_polycrystal_in_km/s": 2.95, "Debye_mean_of_the_sound_speeds_in_km/s": 3.26, "highest_sound_speed_in_any_direction_in_km/s": 4.93, "lowest_sound_speed_in_any_direction_in_km/s": 2.8, "acoustic_impedance_of_a_polycrystal_in_MRayl": 28.7, "Debye_temperature_from_the_elastic_constants_in_K": 366, "least_lattice_thermal_conductivity_at_300_K_by_Cahill's_model_in_W/(m_K)": 0.78, "lattice_thermal_conductivity_at_300_K_by_Slack's_formula_in_W/(m_K)": null}, "structure": {"cell": {"a": 5.717}, "sites": [["Mn", "2a", 0, 0, 0], ["Ga", "8c", 0.25, 0.25, 0.25]], "relaxed_in": "BLYP", "starting_structure": "a calculated one from the Materials Project"}, "notes_on_the_results": {"notes": ["Sound, from the elastic constants by the DFT code's BLYP: in a polycrystal 4.84 km/s lengthwise and 2.95 in shear, from a bulk modulus of 69.8 GPa, a shear modulus of 51.7 GPa and a density of 5.93 g/cm³. Its acoustic impedance is 28.7 MRayl.", "The three waves' speeds in km/s are 4.71, 3.06 and 3.06 along a. Over all directions they range from 2.80 to 4.93.", "Debye temperature: 366 K, from a mean speed of 3.26 km/s, which is over the single crystal's directions and weights the slowest waves most.", "Cahill's model gives 0.78 W/(m K) at 300 K for the conductivity that its lattice would have as a glass, which is roughly the least that it could have.", "In BLYP it is a metal, whose electrons carry and scatter heat, so Slack's estimate is left out."]}, "run_times": {"this_calculation": ["BLYP relaxation in a fixed cell for the elastic constants, 3 runs (10 atoms, 12×12×12 k-mesh, spin-polarised, 1 step): 24 s to 2.4 min each on 16 vCPUs (Intel Xeon), summing to 4.1 min."]}}